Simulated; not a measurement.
{"formula": "C22H16Cd2N6O8", "space_group": "P-1", "property": "electric field gradients and quadrupole couplings", "method": {"name": "r²SCAN+rVV10", "program": "dft", "known_error": "In our tests on 74 crystals, 83 quadrupole couplings of various elements lay typically 10% from the measured ones, and within 25% four times in five, though small ones can be far off."}, "notes": ["The gradients are for atoms at rest. Vzz is the tensor's principal value of largest size. A coupling is the size of eQVzz/h, for the isotope's tabulated quadrupole moment Q (Stone, IAEA, INDC(NDS)-0833, 2021). A site's number counts its element's sites in the structure's order.", "Our tests had no ²H, and no ¹⁴N in a molecule. Where water or a CH₃, NH₃ or NH₄ group turns, a measured coupling is an average, and can be far smaller.", "The remaining notes are on the crystal's structure and ground state.", "The gap in r²SCAN+rVV10 is typically 20 to 30% too narrow, by our tests."], "caution": "Some of these results are doubtful; see the notes after them.", "values": {"sites": {"Cd": {"Vzz_1e21_V_per_m2": -6.16, "asymmetry": 0.42}, "C1": {"Vzz_1e21_V_per_m2": 2.91, "asymmetry": 0.52}, "C2": {"Vzz_1e21_V_per_m2": 2.99, "asymmetry": 0.36}, "C3": {"Vzz_1e21_V_per_m2": -1.93, "asymmetry": 0.99}, "C4": {"Vzz_1e21_V_per_m2": 2.19, "asymmetry": 0.68}, "C5": {"Vzz_1e21_V_per_m2": 3.8, "asymmetry": 0.34}, "C6": {"Vzz_1e21_V_per_m2": 3.01, "asymmetry": 0.07}, "C7": {"Vzz_1e21_V_per_m2": -2.1, "asymmetry": 0.48}, "C8": {"Vzz_1e21_V_per_m2": 3.5, "asymmetry": 0.66}, "C9": {"Vzz_1e21_V_per_m2": 2.34, "asymmetry": 0.4}, "C10": {"Vzz_1e21_V_per_m2": 3.92, "asymmetry": 0.27}, "C11": {"Vzz_1e21_V_per_m2": 2.7, "asymmetry": 0.29}, "O1": {"Vzz_1e21_V_per_m2": -10.6, "asymmetry": 0.72, "isotope": "17O", "quadrupole_coupling_size_MHz": 6.57, "highest_NQR_line_MHz": 1.82}, "O2": {"Vzz_1e21_V_per_m2": -13.6, "asymmetry": 0.55, "isotope": "17O", "quadrupole_coupling_size_MHz": 8.4, "highest_NQR_line_MHz": 2.39}, "O3": {"Vzz_1e21_V_per_m2": -11.0, "asymmetry": 0.58, "isotope": "17O", "quadrupole_coupling_size_MHz": 6.81, "highest_NQR_line_MHz": 1.93}, "O4": {"Vzz_1e21_V_per_m2": -12.0, "asymmetry": 0.63, "isotope": "17O", "quadrupole_coupling_size_MHz": 7.43, "highest_NQR_line_MHz": 2.09}, "N1": {"Vzz_1e21_V_per_m2": -9.8, "asymmetry": 0.09, "Vzz_axis": "at 81° to its shortest bond (to C)", "isotope": "14N", "quadrupole_coupling_size_MHz": 4.84, "highest_NQR_line_MHz": 3.74}, "N2": {"Vzz_1e21_V_per_m2": -7.38, "asymmetry": 0.43, "Vzz_axis": "at 61° to its shortest bond (to C)", "isotope": "14N", "quadrupole_coupling_size_MHz": 3.65, "highest_NQR_line_MHz": 3.12}, "N3": {"Vzz_1e21_V_per_m2": -9.38, "asymmetry": 0.16, "Vzz_axis": "at 57° to its shortest bond (to C)", "isotope": "14N", "quadrupole_coupling_size_MHz": 4.64, "highest_NQR_line_MHz": 3.66}, "H1": {"Vzz_1e21_V_per_m2": 2.81, "asymmetry": 0.1, "isotope": "2H", "quadrupole_coupling_size_MHz": 0.194, "highest_NQR_line_MHz": 0.151}, "H2": {"Vzz_1e21_V_per_m2": 2.68, "asymmetry": 0.06, "isotope": "2H", "quadrupole_coupling_size_MHz": 0.185, "highest_NQR_line_MHz": 0.142}, "H3": {"Vzz_1e21_V_per_m2": 2.71, "asymmetry": 0.08, "isotope": "2H", "quadrupole_coupling_size_MHz": 0.188, "highest_NQR_line_MHz": 0.144}, "H4": {"Vzz_1e21_V_per_m2": 2.73, "asymmetry": 0.07, "isotope": "2H", "quadrupole_coupling_size_MHz": 0.188, "highest_NQR_line_MHz": 0.145}, "H5": {"Vzz_1e21_V_per_m2": 2.87, "asymmetry": 0.04, "isotope": "2H", "quadrupole_coupling_size_MHz": 0.198, "highest_NQR_line_MHz": 0.151}, "H6": {"Vzz_1e21_V_per_m2": 2.68, "asymmetry": 0.05, "isotope": "2H", "quadrupole_coupling_size_MHz": 0.185, "highest_NQR_line_MHz": 0.141}, "H7": {"Vzz_1e21_V_per_m2": 2.86, "asymmetry": 0.11, "isotope": "2H", "quadrupole_coupling_size_MHz": 0.198, "highest_NQR_line_MHz": 0.154}, "H8": {"Vzz_1e21_V_per_m2": 2.67, "asymmetry": 0.07, "isotope": "2H", "quadrupole_coupling_size_MHz": 0.185, "highest_NQR_line_MHz": 0.142}}}, "structure": {"cell": {"a": 7.32, "b": 8.474, "c": 9.728, "alpha": 83.35, "beta": 68.65, "gamma": 84.14}, "sites": [["Cd", "2i", 0.2365, 0.0896, 0.0299], ["C", "2i", -0.0212, 0.6548, 0.5485], ["C", "2i", 0.1149, 0.6178, 0.3922], ["C", "2i", 0.0698, 0.3511, 0.8343], ["C", "2i", 0.0804, 0.4875, 0.7328], ["C", "2i", 0.1609, 0.9595, 0.7683], ["C", "2i", 0.3134, 0.0067, 0.495], ["C", "2i", 0.3277, 0.4319, 0.8856], ["C", "2i", 0.3282, 0.5693, 0.7938], ["C", "2i", 0.3379, 0.981, 0.6314], ["C", "2i", 0.4268, 0.0507, 0.2246], ["C", "2i", 0.4729, 0.026, 0.3637], ["O", "2i", -0.0048, 0.9869, 0.7552], ["O", "2i", 0.183, 0.9148, 0.8906], ["O", "2i", 0.3588, 0.1854, 0.1916], ["O", "2i", 0.4418, 0.93, 0.1536], ["N", "2i", -0.04, 0.5135, 0.6524], ["N", "2i", 0.1939, 0.3254, 0.9062], ["N", "2i", 0.2079, 0.5975, 0.7177], ["H", "2i", -0.0396, 0.2649, 0.8587], ["H", "2i", 0.1683, 0.3083, 0.4525], ["H", "2i", 0.1243, 0.724, 0.316], ["H", "2i", 0.0316, 0.7495, 0.5877], ["H", "2i", 0.1665, 0.0108, 0.4923], ["H", "2i", 0.2633, 0.5816, 0.3911], ["H", "2i", 0.4299, 0.405, 0.9435], ["H", "2i", 0.4301, 0.6591, 0.781]], "relaxed_in": "r²SCAN+rVV10", "starting_structure": "a measured one from the Crystallography Open Database"}, "ground_state": {"method": "r²SCAN+rVV10", "program": "dft", "energy_above_hull_meV_per_atom": 211, "magnetic_order": "none"}, "notes_on_the_results": {"notes": ["By Löwdin's projections, N1's p orbital along the axis of Vzz holds 1.61 electrons, and the two across it 1.16 each on average; N2's p orbital along the axis of Vzz holds 1.59 electrons, and the two across it 1.18 each on average; N3's p orbital along the axis of Vzz holds 1.61 electrons, and the two across it 1.15 each on average. These counts move charge from anions to cations, so they compare only between sites with like neighbours, and to about 0.03 electron. In our tests such counts followed large changes of a gradient, but not always those of about 10%.", "Where the asymmetry is near 1, Vzz's sign and axis say little.", "The remaining notes are on the crystal's structure and ground state.", "The crystal's relaxation moved far from the starting structure."]}, "run_times": {"this_property": ["r²SCAN+rVV10 single point with electric field gradients (54 atoms, 72 k-points): 30 s on 16 vCPUs (AMD EPYC).", "r²SCAN+rVV10 single point (54 atoms, 72 k-points): 45 s on 16 vCPUs (AMD EPYC).", "Together these used 20 vCPU-minutes."]}}